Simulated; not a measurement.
{"property": "core-level binding energies and their shifts (XPS)", "surface": "Ru(0001), with a quarter layer of O in hcp hollows (2×2)", "species": "CO2 (carbon dioxide), adsorbed whole. 1 of its O is bonded to 1 Ru of the surface.", "structure_from": "r²SCAN+rVV10 in our DFT code relaxed it, after a search with a learned potential. It's the lowest structure found in which the adsorbate stays whole, and its reactions, which may lead lower, weren't searched for. In that functional it lies at -0.47 eV from the clean slab and the free adsorbate.", "series": ["Core levels after adsorption of oxidants on Ru(0001), with a quarter layer of O in hcp hollows (2×2), changing the oxidant", "Core levels after adsorption of CO2 on metals with adsorbed O, changing the metal, with its usual cover of O", "Core levels after adsorption of CO2 on the metals, nitrides and oxides that meet in selective deposition, changing the surface", "Core levels after adsorption of CO2 on Ru(0001), changing how the surface is ended"], "slab": "The slab was cut from the bulk crystal, with 4 atomic layers. The lowest 2 are held at the bulk's places. Here its cell has 64 Ru, 6 O and C in all, on 1.01 nm², which makes 0.99 of the added species per nm².", "definition": "A binding energy is the energy that takes one electron out of that atom's core shell, with the other electrons relaxed and the nuclei held, as in the main line of an X-ray photoelectron spectrum (XPS). It counts from the Fermi level. For a shift from a gas, the clean face's work function is added. A shift is this line less the other, so that a positive one is a higher binding energy. Its initial-state part is the change in the depth of the shell's Kohn–Sham level without a hole, and its final-state part is the rest, which is negative where the hole is better screened. Satellites, multiplets and vibrations are left out.", "method": "Plane-wave PAW DFT in VASP 6.6.1, in r²SCAN, RPBE and PBEsol, all on that one structure, with a cutoff of 450 eV, real-space projectors, Gaussian smearing of 0.15 eV, a shifted 3×3 mesh, and the Coulomb kernel cut off across the vacuum. The PAW files are Ru, O and C. Each energy is the difference of two self-consistent total energies, with and without the hole (ΔSCF). The hole is spherical and has no spin, and the rest of the core is frozen. The runs have no spin. The electron goes to the Fermi level. Our own classical correction, for a charge and its mirror image with the calculated dipole, takes out the repulsion of the hole's periodic images. Charges are Bader's, from critic2, and count the hole's own. They're only a rough guide to a shift, since a hole makes its atom's basin swell, and the border between two atoms of one element moves easily. So a species' gain of Bader electrons overstates what the hole draws from the slab, most of all where its atom is bonded to the surface. A bond here is a distance within about 0.4 Å of the sum of two covalent radii.", "scale": "The calculation gives only differences, so each functional is made to match one measured line of each element, which no shift depends on: O 1s at 539.9 eV in H2O gas (as given by Ozaki et al., 2016); C 1s at 290.84 eV in CH4 gas (as given by Wang and Chong, 2025); Ru 3d5/2 at 280 eV from the Fermi level in ruthenium (as given by the X-Ray Data Booklet).", "known_errors": "Our lab check was on faces of metals, clean and with atoms or small molecules. r²SCAN missed 19 measured shifts of the substrate's own top atoms by 0.07 eV on average, or 20% of their mean size (RPBE by 0.06 eV and PBEsol by 0.06 eV), and by 0.1 at most, and had the right sign in 15 of the 15 of 0.2 eV or more. It missed 34 binding energies by 0.20 eV on average, or 0.05% (RPBE by 0.26 eV and PBEsol by 0.27 eV), and by 0.7 at most. In a change of those from one species or surface to another it missed by 0.29 eV, or 23% of the changes' mean size. That met our own marks. On the molecules by which we chose the PAW files, r²SCAN's shifts differed on average from those of all-electron PySCF, whose whole core relaxes, by 0.03 eV for O (2%; 8 molecules; 0.05 eV in the final-state part alone), 0.05 eV for C (1%; 10 molecules; 0.03 eV in the final-state part alone) and 0.34 eV for Ru (5%; 3 molecules; 0.07 eV in the final-state part alone). In tests on Al, Cu or Ru, a line moved by 0.02 eV on average and 0.07 at most with the holes twice as far apart, at the same coverage (6 holes, in PBEsol); by 0.01 eV on average and 0.02 at most with a finer k-mesh (6 holes, in PBEsol); by 0.04 eV on average and 0.14 at most with a cutoff of 600 eV and exact projectors (6 holes, in r²SCAN). At the top of a tall species the holes' distance moved one by 0.11 eV. No thicker slab of a metal was tested. No shift of a surface species from a free molecule was checked against measurements, and such a one also has the error of the face's vacuum level. The lines are for this coverage, and include the field of the species in the other cells. In three PBEsol tests outside metals, a quarter of the coverage moved a line by 0.14 to 0.37 eV, or 14 to 27% of the species' change to the vacuum level. A line also depends on its structure: bonds 0.02 Å shorter moved one molecule's Hf 4f by 0.22 eV.", "substrate": {"about": "Its own lines are of a hole in a supercell of 96 atoms of the bulk crystal, at the slab's calculated lattice. The scales' crystals have lattices of their own, so even a pure metal's line can differ a little from the one that sets its scale.", "binding_energy_eV": {"Ru 3d5/2": {"r²SCAN": 279.99, "RPBE": 280.0, "PBEsol": 279.99}}, "clean_face's_work_function_eV": {"r²SCAN": 5.21, "RPBE": 5.02, "PBEsol": 5.3}, "work_function_with_the_species_in_r²SCAN_eV": 4.92}, "lines": [{"line": "O 1s", "atom": "O1", "which_is": "O in CO2, bonded to C, and to Ru of the surface", "atoms_like_it_with_itself": 1, "bond_lengths_ang": {"C": [1.17], "surface Ru": [2.4]}, "height_over_the_clean_face's_outermost_heavy_atom_ang": 1.2, "binding_energy_eV": {"r²SCAN": 534.37, "RPBE": 534.15, "PBEsol": 534.16}, "shifts": [{"from": "free CO2's O bonded to C", "eV": {"r²SCAN": -1.87, "RPBE": -2.09, "PBEsol": -1.96}, "initial-state_part_in_r²SCAN_eV": 1.22, "final-state_part_in_r²SCAN_eV": -3.09}], "in_r²SCAN": {"bader_charge_without_and_with_the_hole_e": [-1.15, -0.71], "species'_gain_of_bader_electrons_with_the_hole": 0.48, "correction_for_the_hole's_images_already_included_eV": -0.05}}, {"line": "C 1s", "atom": "C2", "which_is": "C in CO2, bonded to 2 O", "atoms_like_it_with_itself": 1, "bond_lengths_ang": {"O": [1.15, 1.17]}, "height_over_the_clean_face's_outermost_heavy_atom_ang": 1.8, "binding_energy_eV": {"r²SCAN": 289.4, "RPBE": 288.94, "PBEsol": 289.03}, "shifts": [{"from": "free CO2's C bonded to 2 O", "eV": {"r²SCAN": -3.02, "RPBE": -3.2, "PBEsol": -3.04}, "initial-state_part_in_r²SCAN_eV": 1.12, "final-state_part_in_r²SCAN_eV": -4.14}], "in_r²SCAN": {"bader_charge_without_and_with_the_hole_e": [2.22, 0.91], "species'_gain_of_bader_electrons_with_the_hole": 0.8, "correction_for_the_hole's_images_already_included_eV": -0.01}}, {"line": "O 1s", "atom": "O3", "which_is": "O in CO2, bonded to C", "atoms_like_it_with_itself": 1, "bond_lengths_ang": {"C": [1.15]}, "height_over_the_clean_face's_outermost_heavy_atom_ang": 2.5, "binding_energy_eV": {"r²SCAN": 534.2, "RPBE": 533.98, "PBEsol": 533.95}, "shifts": [{"from": "free CO2's O bonded to C", "eV": {"r²SCAN": -2.04, "RPBE": -2.25, "PBEsol": -2.17}, "initial-state_part_in_r²SCAN_eV": 0.99, "final-state_part_in_r²SCAN_eV": -3.03}], "in_r²SCAN": {"bader_charge_without_and_with_the_hole_e": [-1.09, -0.68], "species'_gain_of_bader_electrons_with_the_hole": 0.56, "correction_for_the_hole's_images_already_included_eV": -0.07}}, {"line": "Ru 3d5/2", "atom": "Ru4", "which_is": "surface Ru bonded to 9 Ru, and to O of the species", "atoms_like_it_with_itself": 1, "bond_lengths_ang": {"Ru": "2.57 to 2.71", "species O": [2.4]}, "height_over_the_clean_face's_outermost_heavy_atom_ang": -1.2, "binding_energy_eV": {"r²SCAN": 279.59, "RPBE": 279.6, "PBEsol": 279.64}, "shifts": [{"from": "the substrate's own line", "eV": {"r²SCAN": -0.41, "RPBE": -0.39, "PBEsol": -0.35}, "initial-state_part_in_r²SCAN_eV": -0.36, "final-state_part_in_r²SCAN_eV": -0.05}], "in_r²SCAN": {"bader_charge_without_and_with_the_hole_e": [0.09, -0.19], "correction_for_the_hole's_images_already_included_eV": 0.0}}], "agreement_of_the_functionals": {"shifts_whose_sign_they_agree_on": 4, "shifts_whose_sign_they_disagree_on": 0, "their_mean_span": "0.17 eV, or 9% of the shifts' mean size"}, "clean_face's_top_atoms'_binding_energies_in_r²SCAN_eV": ["O bonded to 3 Ru, 0.0 Å deep: 530.12", "Ru bonded to O and 9 Ru, 1.1 Å deep: 280.10", "Ru bonded to 9 Ru, 1.2 Å deep: 279.49", "Ru bonded to 12 Ru, 3.2 Å deep: 280.20"], "structure": {"about": "In Å, with z along the outward normal. The atoms with lines are numbered, and the rest of the species and the slab's nearest atoms follow.", "cell_ang": [[10.788, 0.0, 0.0], [-5.394, 9.343, 0.0], [0.0, 0.0, 20.0]], "atoms": ["O1 0.00 0.00 0.00", "C2 -0.85 0.51 0.62", "O3 -1.68 1.00 1.26", "Ru4 -0.01 0.00 -2.40", "Ru -0.01 -1.59 -4.41", "Ru -1.39 0.79 -4.42", "Ru 1.36 0.79 -4.42", "Ru -1.28 -2.39 -2.33", "Ru -2.72 0.08 -2.34", "Ru 1.26 -2.39 -2.33", "Ru -1.44 2.30 -2.34", "Ru 2.69 0.09 -2.33", "Ru 1.43 2.29 -2.33", "O -0.01 3.09 -1.19", "O -2.69 -1.55 -1.19", "O 2.68 -1.56 -1.20"]}, "run_times": ["the ground state of a slab in VASP, in PBEsol and then RPBE and then r²SCAN (71 atoms): 1,700 s on 16 vCPUs (AMD EPYC).", "a core hole of a slab in VASP, in PBEsol and then RPBE and then r²SCAN, 4 runs (71 atoms): 1,121 to 1,880 s each on 16 vCPUs (AMD EPYC, Intel Xeon)."]}